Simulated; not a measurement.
{"formula": "Zr2C", "space_group": "R-3m", "property": "Bader charges", "method": {"name": "r²SCAN, with Bader's analysis of the density", "program": "our DFT code", "known_error": "In our tests on over 100 crystals, our DFT code's and VASP's mean charges of an element differed by 0.01 e in the median, and by about 0.3 e at most, in perchlorates, where our DFT code's match a calculation with all the electrons."}, "notes": ["A Bader charge is not an oxidation state: in a salt it's usually smaller, and in an alloy it also counts how the atoms share the space.", "Our own script averages the atoms' charges, and gives any maximum of the density on a bond between two like atoms of a non-metal or metalloid to those atoms.", "Electrons between the atoms, as in an electride, count as an atom's unless the density has a maximum there."], "values": {"mean_charges_e": {"Zr": 1.16, "C": -2.31}, "mean_basin_volumes_Å3": {"Zr": 18.4, "C": 15.3}}, "structure": {"cell": {"a": 3.339, "c": 16.161}, "sites": [["Zr", "6c", 0, 0, 0.2559], ["C", "3a", 0, 0, 0]], "relaxed_in": "r²SCAN", "starting_structure": "a calculated one from the Alexandria database"}, "ground_state": {"method": "r²SCAN", "program": "our DFT code", "energy_above_hull_meV_per_atom": 25, "magnetic_order": "none"}, "notes_on_the_results": {"notes": ["The remaining notes are on the crystal's structure and ground state.", "The crystal lies 25 meV per atom above another structure of this formula, one built by analogy with a form of Ti₂C, in space group Fd-3m."]}, "run_times": {"this_property": ["Our DFT code, r²SCAN single point with Bader charges (3 atoms, 4,000 k-points): 10 s on 4 vCPUs (AMD EPYC)."]}}